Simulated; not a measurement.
{"step": "HCl* → Cl* + H*", "covered_by": "CO*, 6 in the cell, or 5.8 a nm²", "face": "Ir(111)", "about": "Part of a network of reactions for the thermal atomic layer deposition of Ir on itself. The slab was cut from the crystal at rev-vdW-DF2's lattice (a = 3.859 Å), and is 11.1 Å thick, with its lowest 67% of atoms held. In rev-vdW-DF2's tests of this slab with Cl, CO and an adatom, a finer k-mesh than the energies' moved an energy of adsorption by up to 0.02 eV (1.0%), a wider cell (where the site was the same) by 0.05 eV (2.3%), and more held layers by 0.06 eV (2.9%), where the percentages are of those energies' mean size.", "method": "Plane-wave PAW DFT in our DFT code. rev-vdW-DF2 made the structures and vibrations, from starts that learned potentials proposed, and r²SCAN+rVV10, optB88-vdW and RPBE are single points on those structures. optB88-vdW is close kin to rev-vdW-DF2, so their agreement shows little. RPBE has no dispersion, so it binds large fragments too weakly, to the slab and to each other. A star marks what is adsorbed. Energies are electronic, with no zero-point energy unless they say so. PET-MAD ran with D3 dispersion. The slab is Ir96, with its lowest 64 atoms held, in a cell of 1.03 nm² by 27.5 Å, with a dipole correction. Its k-mesh is 2×2 shifted for structures and 3×3 shifted for energies, which are extrapolated from a Gaussian smearing of 0.2 eV. Each energy had a search for lower electronic states. rev-vdW-DF2's also tested for a magnet, and the other methods have spin only where it found one. In a bond or a structure the slab's atoms are marked (s) and the layer's (l), and z is from the slab's highest atom under the layer alone. Atoms count as bonded within 1.22 times the sum of their covalent radii plus 0.1 Å, and hollows of different stacking aren't told apart. Wavenumbers are with the slab held still, so by the reduced mass the stretch of a bond to one of its atoms is too low, by up to about half where that atom is much the lighter. The layer is held still too, so the stretch of a heavy atom's bond to one of its light atoms can be several times too low. The layer's copies are spectators, and whatever the equation names is added to them. Every structure has that same count, which stay whole on the slab but are arranged anew, and its energy is taken against the layer alone, as its own search arranged it, which needn't be the lowest way. What is added can squeeze the spectators into the rest of a small cell, which can cost more than on a wide face at this coverage. Only a metal atom that is added, bare or in a complex, may bond to spectators, and not if one of its ligands is their like. Any other bond to one counts as another species, and so as another step. Whether such a layer would form, or last at a process's temperature, isn't tested here. Each reactant and product is at its lowest found, in a cell of its own with the whole layer.", "the_layer_alone_in_rev-vdW-DF2": {"copies_by_their_bonds": {"C to 1 Ir": 6}}, "search": "The learned potential PET-MAD began 18 scans and 40 guesses with the bonds half made, tried tops in 64 further arrangements of the spectators, and refined the lowest. DFT tried 3 of its lowest paths, and a lower one may exist. Moves between sites, of the spectators too, are taken to be faster than the step.", "known_errors": ["Against 15 barriers of small molecules on Ru, Rh, Ir and NiAl, derived from measurements (three are those of functionals that match molecular beams, one of them RPBE), the mean absolute error was 0.41 eV (46% of the mean size) in rev-vdW-DF2, 0.50 (55%) in r²SCAN+rVV10, 0.35 (39%) in optB88-vdW and 0.16 (18%) in RPBE. On average rev-vdW-DF2 put the 7 from the gas 0.56 eV (77%) too low, the 5 splittings on the surface 0.29 eV (31%) too low and the 3 recombinations 0.28 eV (22%) too high. In rev-vdW-DF2, 29 differences between them of over 0.2 eV (0.87 on average) were 58% off, and 86% had the right sign. So rev-vdW-DF2 missed our pass mark (0.2 eV and 25%, with differences under 50% off and 85% right in sign). RPBE met it. Trends between faces are barely tested. No measured case had a halogen, a precursor or a large ligand, or was on Mo or a silicide.", "That check is of clean faces. Among spectators only two values were checked, water's binding among O on Ru and CO's barrier to burning among O on Rh (with 0.44 of a layer, against the measured 0.5), and the mean absolute error was 0.18 eV (20% of the mean size) in rev-vdW-DF2, 0.33 (37%) in r²SCAN+rVV10, 0.18 (21%) in optB88-vdW and 0.27 (30%) in RPBE. These are too few for a pass.", "A lower arrangement may exist. A fragment that is no step's reactant has seldom had such a start.", "Of 161 random states and tops on covered faces, a search twice as long from another seed found one lower by over 0.1 eV for 29 (18%), by 1.12 eV at most, and only a higher one for 25. It found one for 1 of the 2 that had none.", "In 14 random cases with no spin in the narrower cells, VASP's r²SCAN+rVV10 gave the saddles' heights over their two ends within 0.008 eV of this program's on average (1.0% of their mean size), and 0.04 eV at worst."], "outcome": "The top is a saddle that was converged on DFT's forces, with a negative curvature along its mode. DFT relaxations from its two sides gave the structures before and after it. Those could stop at 0.05 eV/Å, so either may be a shelf and no true minimum.", "top_above_the_reactants_eV": {"covered": {"rev-vdW-DF2": 0.05, "r²SCAN+rVV10": 0.03, "optB88-vdW": 0.09, "RPBE": 0.24, "range": "0.21 eV, 205% of their mean size (0.06 eV without RPBE)"}, "clean": {"rev-vdW-DF2": 0.02, "r²SCAN+rVV10": 0.02, "optB88-vdW": 0.03, "RPBE": 0.06}}, "top_above_the_free_molecule_eV": {"covered": {"rev-vdW-DF2": -0.21, "r²SCAN+rVV10": -0.32, "optB88-vdW": -0.23, "RPBE": 0.44, "range": "0.76 eV, 253% of their mean size (0.11 eV without RPBE)", "signs": "differ, but only by RPBE's"}, "clean": {"rev-vdW-DF2": -0.26, "r²SCAN+rVV10": -0.37, "optB88-vdW": -0.24, "RPBE": 0.27}}, "top_above_the_products_eV": {"covered": {"rev-vdW-DF2": 0.98, "r²SCAN+rVV10": 1.15, "optB88-vdW": 0.96, "RPBE": 0.83, "range": "0.32 eV, 33% of their mean size (0.19 eV without RPBE)"}, "clean": {"rev-vdW-DF2": 1.19, "r²SCAN+rVV10": 1.38, "optB88-vdW": 1.14, "RPBE": 1.01}}, "reaction_energy_eV": {"covered": {"rev-vdW-DF2": -0.94, "r²SCAN+rVV10": -1.12, "optB88-vdW": -0.87, "RPBE": -0.58, "range": "0.54 eV, 62% of their mean size (0.25 eV without RPBE)", "signs": "agree"}, "clean": {"rev-vdW-DF2": -1.17, "r²SCAN+rVV10": -1.36, "optB88-vdW": -1.11, "RPBE": -0.96}}, "rise_of_the_top_from_the_clean_face_eV": {"rev-vdW-DF2": 0.05, "r²SCAN+rVV10": 0.05, "optB88-vdW": 0.01, "RPBE": 0.17, "range": "0.16 eV, of values near zero (0.04 eV without RPBE)", "signs": "too near zero to tell"}, "rates": {"about": "By transition-state theory, at kT/h over the highest in free energy of the top and the two sides, with no tunnelling, diffusion or count of equivalent paths. Where two fragments meet, a constant is per site, and is to be multiplied by both coverages. The adsorbate's atoms vibrate harmonically on a rigid slab, with imaginary modes and those under 50 cm⁻¹ raised to that, which understates the entropy of what is loosely bound. They leave out the layer's own vibrations and the entropy of its arrangements.", "°C": [200, 300, 400], "forward": {"rev-vdW-DF2_zero_point_change_to_the_top_eV": -0.05, "rev-vdW-DF2_prefactor_over_the_top_at_300_°C_per_s": "2.3e+11", "log10_rate_constant_per_s": {"rev-vdW-DF2": [11.4, 11.3, 11.3], "r²SCAN+rVV10": [11.6, 11.5, 11.5], "optB88-vdW": [10.9, 11.0, 11.0], "RPBE": [9.3, 9.7, 9.9], "range": [2.3, 1.8, 1.6], "range_without_RPBE": [0.7, 0.5, 0.5]}}, "backward": {"rev-vdW-DF2_zero_point_change_to_the_top_eV": -0.07, "rev-vdW-DF2_prefactor_over_the_top_at_300_°C_per_s": "8.8e+12", "log10_rate_constant_per_s": {"rev-vdW-DF2": [3.1, 4.9, 6.1], "r²SCAN+rVV10": [1.4, 3.4, 4.9], "optB88-vdW": [3.4, 5.1, 6.3], "RPBE": [4.8, 6.3, 7.3], "range": [3.4, 2.9, 2.4], "range_without_RPBE": [2.0, 1.7, 1.4]}}, "from_the_gas": {"about": "Of an ideal gas that is trapped at every collision, and then either leaves or takes this step, on 15 sites a nm². It assumes a free way to where the path begins, which may be a ready hole in the layer, so the real chance may be orders of magnitude lower.", "collisions_per_site_and_s_at_10_Pa": [13000.0, 12000.0, 11000.0], "log10_chance_per_collision_if_the_way_in_is_free": {"rev-vdW-DF2": [-0.2, -0.4, -0.6], "r²SCAN+rVV10": [0.0, -0.1, -0.1], "optB88-vdW": [-0.2, -0.3, -0.5], "RPBE": [-6.8, -5.9, -5.3], "range": [6.8, 5.8, 5.2], "range_without_RPBE": [0.2, 0.3, 0.5]}}}, "in_rev-vdW-DF2": {"apart": {"HCl*": "no bond to the slab", "Cl*": "Cl to 2 Ir", "H*": "H to 1 Ir"}, "along_the_path": {"before": {"eV_against_the_top_on_the_structures_mesh": -0.01, "parting_Cl1–H2_Å": 1.32, "bonded": "no bond to the slab"}, "top": {"eV_against_the_top_on_the_structures_mesh": 0.0, "parting_Cl1–H2_Å": 1.38, "bonded": "Cl to 1 Ir"}, "after": {"eV_against_the_top_on_the_structures_mesh": -0.89, "parting_Cl1–H2_Å": 2.94, "bonded": "Cl to 3 Ir; H to 1 Ir"}}, "at_the_top": {"bonds_to_the_slab_Å": {"Cl1–Ir(s)": [2.75]}, "own_bonds_Å": {"Cl1–H2": 1.38}, "bader_charge_e": -0.01, "bader_charges_e": {"Cl1": -0.28, "H2": 0.27}, "work_function_eV": {"the_layer_alone": 6.11, "with_it": 6.07}, "wavenumbers_cm-1": "90i 67 80 345 376 1617", "to_the_nearest_spectators_Å": ["H2–C(l) 3.22", "H2–C(l) 3.27", "Cl1–C(l) 3.43"], "structure_Å": "Cl1 0.00 0.00 2.49; H2 1.15 0.03 1.72; Ir(s) -0.58 0.13 -0.20; C(l) 3.50 2.23 1.81; C(l) 3.51 -2.23 1.85; C(l) -1.93 2.76 1.82"}}, "notes": ["HCl* is bound differently on the clean face (Cl to 1 Ir), so the two faces' values are of unlike states.", "In RPBE the reactant lies above the free molecule at this structure, so barriers and rates from that state mean little there."], "doubts": ["The barrier to getting through the layer from the gas has no estimate here, and may be what limits this step."], "run_times": ["a search for a fragment's layers with the learned potential PET-MAD (136 atoms): 3,047 s on 16 vCPUs (AMD EPYC).", "anneals by molecular dynamics, and relaxations with a learned potential, and not DFT (108 atoms): 97 s on one shared H100.", "relaxations with a learned potential, and not DFT (108 atoms): 1 s on one shared H100.", "rev-vdW-DF2 relaxation of a slab in our DFT code, 5 runs (108 atoms): 79 to 138 s each on 16 vCPUs (AMD EPYC).", "rev-vdW-DF2 single point on a slab in our DFT code, with a search for lower electronic states, 3 runs (108 to 110 atoms): 54 to 1,642 s each on 16 vCPUs (AMD EPYC, Intel Xeon).", "a search for a fragment's poses with the learned potential PET-MAD (98 atoms): 288 s on 16 vCPUs (AMD EPYC).", "a search for a step's saddles with the learned potential PET-MAD, 2 runs (98 to 110 atoms): 979 to 2,025 s each on 16 vCPUs (AMD EPYC).", "a search for a fragment's poses among spectators with the learned potential PET-MAD (110 atoms): 361 s on 16 vCPUs (AMD EPYC).", "rev-vdW-DF2 search for a saddle and its ends in our DFT code, with the learned potential PET-MAD choosing the steps (110 atoms): 953 s on 16 vCPUs (AMD EPYC).", "r²SCAN+rVV10 single point on a slab in our DFT code, with a search for lower electronic states, 2 runs (108 to 110 atoms): 230 to 572 s each on 16 vCPUs (AMD EPYC, Intel Xeon).", "optB88-vdW single point on a slab in our DFT code, with a search for lower electronic states, 2 runs (108 to 110 atoms): 79 to 93 s each on 16 vCPUs (AMD EPYC).", "RPBE single point on a slab in our DFT code, with a search for lower electronic states, 2 runs (108 to 110 atoms): 45 to 96 s each on 16 vCPUs (AMD EPYC).", "rev-vdW-DF2 force constants of an adsorbate by finite differences in our DFT code (110 atoms): 425 s on 16 vCPUs (Intel Xeon)."]}